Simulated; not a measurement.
{"molecule": "Ga(tBu)", "what": "How (tert-butyl)gallium ionises, takes up an electron and breaks into ions, in the gas", "formula": "C4H9Ga", "ligands": {"tBu": "tert-butyl"}, "about": "Each species is calculated as one molecule in vacuum, in its lowest form found. Molecules are chosen to fill series, and some have never been made.", "series": ["The ions of M(tBu), in the gas", "The ions of GaX, in the gas", "The ions of GaMeₙ(tBu), in the gas", "The ions of Ga(tBu)ₙ, in the gas", "Ions by the loss of tBu from M(tBu), in the gas", "Ions by the loss of X from GaX, in the gas", "Ions by the loss of tBu from GaMeₙ(tBu), in the gas", "Ions by the loss of tBu from Ga(tBu)ₙ, in the gas"], "method": {"program": "PySCF 2.15.1, with density fitting. Our own code converges most of its orbitals, by direct minimisation, moves the atoms, and does some of its sums in a faster order.", "structures": "Relaxed in ωB97X-D3(BJ) and def2-TZVP (def2-SVP on C and H past 12 atoms), with core potentials beyond Kr, and with diffuse s and p functions for an anion. Differences of its forces gave the harmonic vibrations. Hirshfeld's charges and spins rest on spherical, spin-restricted Hartree–Fock atoms in their ground configurations, with fractional fillings.", "search": "A neutral's shapes, conformers and spins were searched with the learned potential OrbMol-v2, and then with DFT. Each ion was relaxed in its likely spins, first in def2-SVP, from the neutral's structure, from forms that the potential proposed and, with up to 8 atoms, from stretched and bent ones. It's the lowest form that any start reached, even if its bonds changed. Other isomers weren't searched for, and may lie lower.", "energies": "Differences of single points on those structures, with all electrons and scalar relativity (X2C), in x2c-TZVPPall with diffuse s, p and d functions (on H, x2c-TZVPall with a diffuse s). Each electronic state is the lowest found in ωB97X-D3(BJ), and the other methods start from it. Open shells are unrestricted, and so is a singlet where that was found to lower it. The main method is ωB97M-V, whose VV10 term is added after convergence, and B2GP-PLYP is a double hybrid. Each species has the spin that is lowest in ωB97M-V, unless all three other functionals put another lower. PBE0, and r²SCAN more so, tend to spread a hole or an extra electron too widely, which makes such ions too stable. An anion counts only if it holds its electron, in ωB97M-V and at its own structure, since the energy of one that doesn't depends on the basis.", "CCSD(T)": "On BHandHLYP's determinant of the same state, in x2c-QZVPPall with diffuse s to f functions (on H, x2c-TZVPPall with diffuse s and p). The empty orbitals are cut to the natural ones with fillings over about 10⁻⁴, and MP2 adds the rest. The valence is correlated, with the outer core of groups 1 to 12 and the filled d shell of groups 13 and 14. It isn't extrapolated to a complete basis.", "shared_terms": "Every method's value includes the same spin–orbit shift, from two-component X2C with Boettger's screening, in a split-valence basis, with 30% exact and 70% non-collinear Slater exchange, whose spin part is scaled where a transition metal's spin would otherwise change. In tests that scaling itself lowered a state by up to 0.14 eV (2% of an ionisation energy), and which states had it isn't recorded. The shift can also miss much of a degenerate level's lowering, which matters most in small radicals of heavy metals. Adiabatic values and thresholds are for 0 K, with the same unscaled zero-point energies. Vertical ones have none. An affinity is positive where the anion lies below the neutral.", "neutrals_whose_search_was_refined_in_PBE0-D3(BJ)_in_dft": ["tBu"]}, "checks_against_measurements": ["On 58 measured vertical ionisation energies of main-group molecules (all closed-shell, and mostly halides, hydrides and organics), ωB97M-V is off by a mean of 0.14 eV (1.3%), which passes the limit of 3% that was set beforehand, as do its trends. Its mean signed error is -0.7%, and its largest is 0.64 eV. Its differences between related molecules are 8% off, and 123 of the 123 that are clearly not zero have the right sign. The other methods' mean errors are PBE0-D3(BJ) 2.6% on 58, r²SCAN-D4 3.9% on 58, B2GP-PLYP-D3(BJ) 1.5% on 58, CCSD(T) 0.8% on 57.", "On 34 measured adiabatic ionisation energies of main-group molecules (mostly small hydrides, halides and alkyls, and none of Ga, In, Sn or Zn), ωB97M-V is off by a mean of 0.16 eV (1.6%), which passes the limit of 3% that was set beforehand, as do its trends. It had no case like this one, so this counts as unchecked.", "On 16 measured thresholds of dissociative ionisation (of halomethanes, three hydrides and three carbonyls), ωB97M-V is off by a mean of 0.25 eV (2.1%), which passes the limit of 3% that was set beforehand, as do its trends. It had no case like this one, so this counts as unchecked.", "Vertical affinities and the other thresholds have no check of their own."], "check_of_the_search": "120 of these molecules, of up to 25 atoms, were drawn at random and calculated again from other starts, with twice the search. Of 63 main-group ones, 59 kept their ionisation energies and adiabatic affinity within 0.05 eV (about 0.5% of an ionisation energy), and in 1 a value changed by over 0.2 eV or only one search found the ion. Of 57 with a transition metal, 54 kept their ionisation energies and adiabatic affinity within 0.05 eV (about 0.5% of an ionisation energy), and in none a value changed by over 0.2 eV or only one search found the ion.", "check_in_a_second_code": "Psi4 1.11 repeated ωB97M-V's single points for 56 small molecules drawn at random, from its own first guess and with no search for the electronic state. Of 99 adiabatic ionisation energies and affinities, 88 agree within 0.02 eV (about 0.2% of an ionisation energy, or 1% of an affinity), and 9 differ by over 0.1 eV. In 8 of those Psi4's total energies are the higher, as they would be if it stopped in a higher state. The median difference is 0.3 meV. ", "doubts": ["One determinant may give only part of the spin–orbit lowering of the free Ga⁻, so thresholds that produce it may be too high."], "ionisation": {"vertical_ionisation_energy": {"eV": {"ωB97M-V": 7.17, "PBE0-D3(BJ)": 7.03, "r²SCAN-D4": 7.01, "B2GP-PLYP-D3(BJ)": 7.13, "CCSD(T)": 7.26}, "agreement": "They agree on its sign, and span 0.25 eV (3% of ωB97M-V's).", "of_which_eV": {"spin–orbit": 0.0}}, "adiabatic_ionisation_energy": {"eV": {"ωB97M-V": 6.79, "PBE0-D3(BJ)": 6.66, "r²SCAN-D4": 6.64, "B2GP-PLYP-D3(BJ)": 6.78, "CCSD(T)": 6.94}, "agreement": "They agree on its sign, and span 0.30 eV (4% of ωB97M-V's).", "of_which_eV": {"zero-point": -0.01, "spin–orbit": 0.0}}, "the_ion's_relaxation_from_the_neutral's_structure_in_ωB97M-V_eV": -0.36, "the_orbital_that_is_emptied_in_ωB97M-V": {"percent_on": {"C 2p": 39, "Ga 4p": 28, "Ga 4s": 15, "H 1s": 10, "beyond the free atoms' filled and partly filled shells": 5}, "rms_radius_Å": 2.1, "without_that_electron_it_is_a": "doublet"}}, "attachment": {"notes": ["At the neutral's structure, Ga(tBu)⁻ isn't bound in these calculations, so no vertical affinity is given.", "The lowest form found of Ga(tBu)⁻ doesn't hold its electron in ωB97M-V."]}, "breaking": {"a_threshold_is": "The least energy that an electron has to bring, for two parts at rest in their lowest forms. An ion can appear later than that, since no barrier or rate of breaking is calculated, and attachment happens only at the molecule's resonances, which aren't calculated either. A negative threshold means that the step gives out energy. To break a bond into neutrals or an ion pair, an electron usually has to excite the molecule first, which can take several eV more than the energy given. Only the breaks that are listed were calculated, and another, such as one within a ligand or the loss of H2 or HX, may need less.", "breaks": [{"parts": [{"species": "Ga", "name": "gallium atom", "spins": {"Ga": "doublet", "Ga⁺": "singlet", "Ga⁻": "triplet"}, "in_ωB97M-V_eV": {"adiabatic ionisation energy": 5.92, "adiabatic electron affinity": 0.18}}, {"species": "tBu", "name": "tert-butyl radical", "spins": {"tBu": "doublet", "tBu⁺": "singlet", "tBu⁻": "singlet"}, "in_ωB97M-V_eV": {"adiabatic ionisation energy": 6.61, "adiabatic electron affinity": -0.14}}], "thresholds": [{"bond dissociation energy at 0 K": "Ga(tBu) → Ga + tBu", "eV": {"ωB97M-V": 2.12, "PBE0-D3(BJ)": 2.03, "r²SCAN-D4": 1.92, "B2GP-PLYP-D3(BJ)": 2.2, "CCSD(T)": 2.23}, "agreement": "They agree on its sign, and span 0.31 eV (15% of ωB97M-V's).", "of_which_eV": {"zero-point": -0.07, "spin–orbit": -0.06}}, {"dissociative ionisation": "e⁻ + Ga(tBu) → Ga⁺ + tBu + 2 e⁻", "eV": {"ωB97M-V": 8.04, "PBE0-D3(BJ)": 8.07, "r²SCAN-D4": 8.08, "B2GP-PLYP-D3(BJ)": 8.15, "CCSD(T)": 8.2}, "agreement": "They agree on its sign, and span 0.16 eV (2% of ωB97M-V's).", "of_which_eV": {"zero-point": -0.07, "spin–orbit": 0.0}, "dissociation_energy_of_Ga(tBu)⁺_into_these_in_ωB97M-V_eV": 1.25}, {"dissociative ionisation": "e⁻ + Ga(tBu) → Ga + tBu⁺ + 2 e⁻", "eV": {"ωB97M-V": 8.74, "PBE0-D3(BJ)": 8.78, "r²SCAN-D4": 8.69, "B2GP-PLYP-D3(BJ)": 8.91, "CCSD(T)": 9.03}, "agreement": "They agree on its sign, and span 0.34 eV (4% of ωB97M-V's).", "of_which_eV": {"zero-point": -0.06, "spin–orbit": -0.06}, "dissociation_energy_of_Ga(tBu)⁺_into_these_in_ωB97M-V_eV": 1.95}, {"dissociative attachment": "e⁻ + Ga(tBu) → Ga⁻ + tBu", "eV": {"ωB97M-V": 1.95, "PBE0-D3(BJ)": 1.7, "r²SCAN-D4": 1.5, "B2GP-PLYP-D3(BJ)": 2.03, "CCSD(T)": 1.98}, "agreement": "They agree on its sign, and span 0.53 eV (27% of ωB97M-V's).", "of_which_eV": {"zero-point": -0.07, "spin–orbit": -0.02}}, {"dissociative attachment": "e⁻ + Ga(tBu) → Ga + tBu⁻", "eV": {"ωB97M-V": 2.26, "PBE0-D3(BJ)": 2.28, "r²SCAN-D4": 2.15, "B2GP-PLYP-D3(BJ)": 2.35, "CCSD(T)": 2.24}, "agreement": "They agree on its sign, and span 0.20 eV (9% of ωB97M-V's).", "of_which_eV": {"zero-point": -0.14, "spin–orbit": -0.06}}, {"ion pair": "e⁻ + Ga(tBu) → Ga⁺ + tBu⁻ + e⁻", "eV": {"ωB97M-V": 8.18, "PBE0-D3(BJ)": 8.31, "r²SCAN-D4": 8.31, "B2GP-PLYP-D3(BJ)": 8.29, "CCSD(T)": 8.22}, "agreement": "They agree on its sign, and span 0.13 eV (2% of ωB97M-V's).", "of_which_eV": {"zero-point": -0.14, "spin–orbit": 0.0}}]}], "notes": ["In ωB97M-V the lowest dissociative ionisation here is e⁻ + Ga(tBu) → Ga⁺ + tBu + 2 e⁻, at 8.04 eV. It's the lowest in the other methods too.", "In ωB97M-V the lowest dissociative attachment here is e⁻ + Ga(tBu) → Ga⁻ + tBu, at 1.95 eV. It's the lowest in the other methods too."]}, "structures": [{"species": "Ga(tBu)", "spin": "singlet", "spins_relaxed": ["singlet", "triplet"], "starts_relaxed": {"by the learned potential": 22, "by DFT": 2}, "in_ωB97X-D3(BJ)": {"parts": [{"part": "Ga", "count": 1, "Hirshfeld_charge_e": 0.2}, {"part": "tBu", "count": 1, "distances_Å": {"Ga–C": 2.046}, "Hirshfeld_charge_e": -0.2}], "zero_point_energy_eV": 3.258, "atoms_Å": "Ga 0.000 0.000 0.000; C -2.273 1.716 -0.643; C -1.959 0.524 0.266; C -2.831 -0.680 -0.104; C -2.161 0.902 1.737; H -2.115 1.474 -1.710; H -3.328 2.041 -0.541; H -1.643 2.592 -0.408; H -2.608 -1.560 0.526; H -3.909 -0.458 0.024; H -2.688 -0.985 -1.156; H -1.921 0.064 2.416; H -1.529 1.758 2.034; H -3.211 1.192 1.944"}}, {"species": "Ga(tBu)⁺", "spin": "doublet", "⟨S²⟩_in_ωB97M-V": 0.76, "starts_relaxed": {"by the learned potential": 10, "by DFT": 2}, "in_ωB97X-D3(BJ)": {"parts": [{"part": "Ga", "count": 1, "Hirshfeld_charge_e": 0.63, "Hirshfeld_spin": 0.32}, {"part": "tBu", "count": 1, "distances_Å": {"Ga–C": 2.263}, "Hirshfeld_charge_e": 0.37, "Hirshfeld_spin": 0.69}], "zero_point_energy_eV": 3.244, "atoms_Å": "Ga 0.000 0.000 0.000; C 1.293 -2.336 -1.220; C 0.105 -1.523 -1.671; C -1.254 -2.165 -1.535; C 0.312 -0.610 -2.854; H 1.126 -2.835 -0.252; H 1.467 -3.140 -1.962; H 2.222 -1.746 -1.176; H -2.080 -1.458 -1.708; H -1.393 -2.667 -0.564; H -1.346 -2.951 -2.310; H 0.383 -1.233 -3.767; H 1.252 -0.038 -2.793; H -0.531 0.082 -3.013"}}], "run_times": ["search over shapes, conformers and spins, with the learned potential OrbMol-v2 (14 atoms): 24 s on 4 vCPUs (AMD EPYC).", "ωB97X-D3(BJ) relaxations of a neutral species, with its vibrations, and its single points in four functionals and with spin–orbit coupling, and its ions at that structure, its Hartree–Fock orbitals and its dipole in small fields, in PySCF, 3 runs (1 to 14 atoms): 36 to 492 s each on 4 vCPUs (AMD EPYC).", "CCSD(T) in a quadruple-zeta basis, in PySCF, 3 runs (14 atoms): 147 to 1,455 s each on 16 vCPUs (AMD EPYC).", "search over the ions' shapes, conformers and spins, with the learned potential OrbMol-v2, 2 runs (13 to 14 atoms): 21 to 69 s each on 4 vCPUs (AMD EPYC).", "ωB97X-D3(BJ) relaxations of a cation, with its vibrations, and its single points in four functionals and with spin–orbit coupling, in PySCF, 3 runs (1 to 14 atoms): 10 to 633 s each on 4 vCPUs (AMD EPYC, Intel Xeon).", "ωB97X-D3(BJ) relaxations of an anion, in PySCF (14 atoms): 477 s on 4 vCPUs (AMD EPYC).", "CCSD(T) in a quadruple-zeta basis, in PySCF, 3 runs (1 atoms): 9 to 18 s each on 4 vCPUs (AMD EPYC).", "ωB97X-D3(BJ) relaxations of an anion, with its vibrations, and its single points in four functionals and with spin–orbit coupling, in PySCF, 2 runs (1 to 13 atoms): 19 to 297 s each on 4 vCPUs (AMD EPYC).", "CCSD(T) in a quadruple-zeta basis, in PySCF, 3 runs (13 atoms): 47 to 419 s each on 8 vCPUs (AMD EPYC)."]}